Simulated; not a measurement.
{"formula": "CoGa4", "space_group": "Im-3m", "property": "magnetic moments under pressure", "method": {"name": "r²SCAN, from cells of slightly less and more volume with the shape and atoms relaxed, at 0 K", "program": "dft", "known_error": "In our tests of r²SCAN on three strongly magnetic metals, the net moment's fall with pressure was within 12% of the measured one in two of them, but three times too small in YFe₂, and in 29 crystals whose d ln m/d ln V was 1 or more, another meta-GGA found no magnetic order in half, and typically differed by a factor of two in the rest."}, "notes": ["The remaining notes are on the crystal's structure and ground state.", "r²SCAN puts the magnetic metals Cr, Fe and Co too low in energy beside many of their compounds, so one that has been made can seem unstable, most of all where that element is among its competing phases.", "r²SCAN can give a metal moments that are too large, or that the real one lacks, and can choose the wrong order."], "values": {"log_moment_slope_with_log_volume": 1.4, "hydrostatic_bulk_modulus_GPa": 96.7}, "structure": {"cell": {"a": 5.504}, "sites": [["Co", "2a", 0, 0, 0], ["Ga", "8c", 0.25, 0.25, 0.25]], "relaxed_in": "r²SCAN", "starting_structure": "a guess, made by putting other elements into another crystal's structure, and relaxing or resizing it with learned potentials"}, "ground_state": {"method": "r²SCAN", "program": "dft", "energy_above_hull_meV_per_atom": 69, "magnetic_order": "ferromagnetic"}, "notes_on_the_results": {"notes": ["With 2% less and more volume (steps of 0.02 in ln V), and the shape and atoms relaxed, in the same magnetic order, the pressure changes by +2.03 and −1.84 GPa, which is a bulk modulus of 96.7 GPa.", "The integral of the spin density's size, which is 0.28 μB per atom, changes by −2.68% when squeezed and by +2.93% when stretched, so d ln m/d ln V is 1.40. The net moment changes by −0.013 and +0.016 μB per formula unit."]}, "run_times": {"this_property": ["r²SCAN relaxation in a fixed cell, 3 runs (5 atoms, 11×11×11 k-mesh, spin-polarised, 1 step): 6 to 10 s each on 16 vCPUs (AMD EPYC), summing to 25 s."]}}